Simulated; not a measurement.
{"layers_of": "CH3CH(CH3)O", "formula": "C3H7O", "series": "Only the coverage changes.", "face": "TiSi(210)", "about": "Part of a network of reactions for the thermal atomic layer deposition of TiSi on itself. The slab was cut from the crystal at rev-vdW-DF2's lattice (a = 6.520, b = 3.632, c = 4.994 Å), and is 8.2 Å thick, with its lowest 56% of atoms held and Si outermost. In rev-vdW-DF2 it had the lowest surface energy of 38 endings of 9 low-index faces that aren't polar, each in its smallest cell, at chemical potentials midway between those of the film's equilibria with its two neighbouring solids. In rev-vdW-DF2's tests of this slab with Cl, CO and an adatom, a finer k-mesh than the energies' moved an energy of adsorption by up to 0.005 eV (0.3%), a wider cell (where the site was the same) by 0.006 eV (0.4%), and more held layers by 0.03 eV (1.6%), where the percentages are of those energies' mean size.", "method": "Plane-wave PAW DFT in our DFT code. rev-vdW-DF2 made the structures and vibrations, from starts that learned potentials proposed, and r²SCAN+rVV10, optB88-vdW and RPBE are single points on those structures. optB88-vdW is close kin to rev-vdW-DF2, so their agreement shows little. RPBE has no dispersion, so it binds large fragments too weakly, to the slab and to each other. A star marks what is adsorbed. Energies are electronic, with no zero-point energy unless they say so. PET-MAD ran with D3 dispersion. The slab is Ti32Si32, with its lowest 36 atoms held, in a cell of 0.97 nm² by 27.5 Å, with a dipole correction. Its k-mesh is 2×2 shifted for structures and 3×3 shifted for energies, which are extrapolated from a Gaussian smearing of 0.2 eV. Each energy had a search for lower electronic states. rev-vdW-DF2's also tested for a magnet, and the other methods have spin only where it found one. Each layer is the lowest that was found with every copy whole and touching the slab, and with no atom of the slab over about 1.8 Å from its site. It has to repeat with the cell, so an order that doesn't fit is missed. Copies may not come within bonding distance, of about 1.25 single bonds, except by metal, Si or B atoms, or as bare P. Nothing here tests a layer against breaking up, or against a compound of the film.", "known_errors": ["Against 9 binding energies of H, O and small molecules on Ru, Rh and Ir, derived from measurements, the mean absolute error was 0.33 eV (29% of the mean size) in rev-vdW-DF2, 0.49 (43%) in r²SCAN+rVV10, 0.33 (29%) in optB88-vdW and 0.29 (25%) in RPBE. In rev-vdW-DF2, all of them were too strong. RPBE's error is mostly that of NH₃ and two alkanes, which it binds too weakly or not at all. In rev-vdW-DF2, 7 differences between them of over 0.2 eV (0.61 on average) were 25% off, and 100% had the right sign. So rev-vdW-DF2 missed our pass mark (0.2 eV and 25%, with differences under 50% off and 85% right in sign). Trends between faces are barely tested. No measured case had a halogen, a precursor or a large ligand, or was on Mo or a compound.", "Against the 7 densest layers seen in vacuum on Ru and Rh, the mean absolute error was 0.10 of a layer (17% of the mean size) in rev-vdW-DF2, 0.14 (23%) in r²SCAN+rVV10, 0.10 (17%) in optB88-vdW and 0.08 (14%) in RPBE. Ours end where one more molecule binds by under 30 kT, partly at assumed temperatures, and Cl's and Br's were 56% and 31% too dense in rev-vdW-DF2, though slow sticking may limit the measured ones. Against 2 measured falls of binding with coverage on Ru, the mean absolute error was 0.18 eV (41% of the mean size) in rev-vdW-DF2, 0.15 (34%) in r²SCAN+rVV10, 0.18 (40%) in optB88-vdW and 0.07 (16%) in RPBE. So rev-vdW-DF2 met our pass mark (20% in the layers, and 0.2 eV and 50% in the falls). No measured case was of a large ligand, or on Mo or a compound.", "For 42 random fragments and faces, a search twice as long from another seed differed by 0.010 eV a copy on average over 216 counts (4% of their mean change with coverage), and 0.24 at worst, where no atom of the slab had moved by over 0.8 Å. Where one had, it was 0.037 eV a copy on average over 69 counts (11% of their mean change with coverage), and 0.23 at worst.", "In 54 random cases with no spin in the narrower cells, VASP's r²SCAN+rVV10 gave the changes in a copy's mean energy with coverage within 0.011 eV of this program's on average (2.4% of their mean size), and 0.05 eV at worst."], "search": "At each count the learned potential PET-MAD began 80 to 112 relaxations, of ordered and random arrangements and of changes to the lowest. Another learned potential also ranked the lowest, with short anneals. DFT relaxed up to 5 of each count, and a lower one may exist.", "reaction": "3 CH4(g) + H2O(g) → CH3CH(CH3)O* + 3.5 H2(g)", "how_to_read": "A further copy's energy is the mean for those added since the row before. Structures have z from the clean slab's highest atom, and leave out H. Distances between copies leave out H.", "clean_face_in_rev-vdW-DF2": {"sides_Å": [[10.96, 0.0], [-4.55, 8.89]], "repeats_of_its_smallest_cell": 2, "work_function_eV": 4.59, "highest_atoms_Å": "Si 6.18 3.92 -0.66; Si 3.90 8.36 -0.66; Si 1.31 2.72 -0.66; Si -0.97 7.17 -0.66; Ti 3.59 3.91 -0.83; Ti 1.31 8.36 -0.83; Ti -0.22 0.63 -0.83; Ti -2.49 5.07 -0.83; Ti 5.59 6.35 -0.42; Ti 7.86 1.90 -0.42; Ti 0.66 5.27 -0.41; Ti 2.94 0.82 -0.42; Si 2.96 6.28 0.00; Si 5.24 1.83 0.00; Si -0.94 3.18 0.00; Si -3.21 7.63 0.00"}, "layers": [{"copies": 1, "per_nm²": 1.0, "each_further_copy_eV": {"rev-vdW-DF2": 0.7, "r²SCAN+rVV10": 0.95, "optB88-vdW": 0.54, "RPBE": 1.83, "range": "1.29 eV, 128% of their mean size (0.41 eV without RPBE)", "signs": "agree"}, "in_rev-vdW-DF2": {"copies_by_their_bonds": {"O to 1 Ti": 1}, "bonds_to_the_slab_Å": {"O–Ti": "1.77"}, "mean_bader_charge_e": -0.5, "work_function_eV": 4.14, "largest_move_of_a_slab_atom_Å": 0.39, "structure_Å": "C 4.58 4.72 3.40; C 5.73 5.66 3.08; C 7.10 5.02 3.29; O 5.63 6.08 1.73"}}, {"copies": 2, "per_nm²": 2.1, "each_further_copy_eV": {"rev-vdW-DF2": 0.57, "r²SCAN+rVV10": 0.83, "optB88-vdW": 0.37, "RPBE": 1.87, "range": "1.50 eV, 165% of their mean size (0.46 eV without RPBE)", "signs": "agree"}, "mean_of_all_copies_eV": {"rev-vdW-DF2": 0.63, "r²SCAN+rVV10": 0.89, "optB88-vdW": 0.46, "RPBE": 1.85}, "in_rev-vdW-DF2": {"copies_by_their_bonds": {"O to 1 Ti": 2}, "bonds_to_the_slab_Å": {"O–Ti": "1.78"}, "to_the_nearest_other_copy_Å": "3.92", "mean_bader_charge_e": -0.51, "work_function_eV": 3.87, "largest_move_of_a_slab_atom_Å": 0.39, "structure_Å": "C 7.19 0.06 3.37; C 8.15 1.21 3.06; C 9.62 0.81 3.21; O 7.92 1.66 1.74; C 4.91 4.53 3.38; C 5.88 5.66 3.06; C 7.34 5.25 3.21; O 5.65 6.11 1.74"}}, {"copies": 3, "per_nm²": 3.1, "each_further_copy_eV": {"rev-vdW-DF2": 0.71, "r²SCAN+rVV10": 0.93, "optB88-vdW": 0.48, "RPBE": 2.13, "range": "1.65 eV, 155% of their mean size (0.45 eV without RPBE)", "signs": "agree"}, "mean_of_all_copies_eV": {"rev-vdW-DF2": 0.66, "r²SCAN+rVV10": 0.9, "optB88-vdW": 0.46, "RPBE": 1.94}, "in_rev-vdW-DF2": {"copies_by_their_bonds": {"O to 1 Ti": 3}, "bonds_to_the_slab_Å": {"O–Ti": "1.78 to 1.79"}, "to_the_nearest_other_copy_Å": "3.48 to 3.88", "mean_bader_charge_e": -0.52, "work_function_eV": 3.66, "largest_move_of_a_slab_atom_Å": 0.42, "structure_Å": "C 0.16 7.24 3.29; C -0.02 5.74 3.07; C -1.46 5.28 3.26; O 0.41 5.41 1.77; C 3.99 6.20 3.56; C 5.37 5.74 3.12; C 5.59 4.24 3.31; O 5.56 6.07 1.76; C 1.13 0.10 3.37; C 2.22 1.13 3.08; C 1.73 2.56 3.27; O 2.68 0.96 1.75"}}, {"copies": 4, "per_nm²": 4.1, "each_further_copy_eV": {"rev-vdW-DF2": 0.73, "r²SCAN+rVV10": 0.95, "optB88-vdW": 0.49, "RPBE": 2.29, "range": "1.80 eV, 161% of their mean size (0.46 eV without RPBE)", "signs": "agree"}, "mean_of_all_copies_eV": {"rev-vdW-DF2": 0.67, "r²SCAN+rVV10": 0.91, "optB88-vdW": 0.47, "RPBE": 2.03}, "in_rev-vdW-DF2": {"copies_by_their_bonds": {"O to 1 Ti": 4}, "bonds_to_the_slab_Å": {"O–Ti": "1.79 to 1.80"}, "to_the_nearest_other_copy_Å": "3.50 to 3.55", "mean_bader_charge_e": -0.52, "work_function_eV": 3.62, "largest_move_of_a_slab_atom_Å": 0.42, "structure_Å": "C 4.15 4.78 3.19; C 5.42 5.61 3.07; C 6.67 4.81 3.41; O 5.53 6.11 1.76; C 6.07 1.00 3.35; C 7.56 1.18 3.10; C 8.36 -0.10 3.31; O 7.77 1.64 1.78; C -2.35 10.81 3.91; C -2.87 9.79 2.90; C -2.95 8.39 3.48; O -2.01 9.79 1.77; C 0.45 6.15 4.03; C -0.41 5.45 2.98; C -0.87 4.07 3.43; O 0.33 5.33 1.77"}}, {"copies": 5, "per_nm²": 5.1, "each_further_copy_eV": {"rev-vdW-DF2": 2.24, "r²SCAN+rVV10": 2.4, "optB88-vdW": 2.06, "RPBE": 4.95, "range": "2.89 eV, 99% of their mean size (0.34 eV without RPBE)", "signs": "agree"}, "mean_of_all_copies_eV": {"rev-vdW-DF2": 0.99, "r²SCAN+rVV10": 1.21, "optB88-vdW": 0.79, "RPBE": 2.61}, "in_rev-vdW-DF2": {"copies_by_their_bonds": {"O to 1 Ti": 4, "O to 1 Si and 2 Ti": 1}, "bonds_to_the_slab_Å": {"O–Si": "1.81", "O–Ti": "1.81 to 2.25"}, "to_the_nearest_other_copy_Å": "2.66 to 3.39", "mean_bader_charge_e": -0.61, "work_function_eV": 3.45, "largest_move_of_a_slab_atom_Å": 0.42, "structure_Å": "C 5.77 3.96 3.24; C 4.98 5.22 2.91; C 4.95 6.15 4.13; O 5.53 5.89 1.79; C 2.80 0.26 4.15; C 3.14 1.31 3.09; C 2.41 2.61 3.36; O 2.80 0.84 1.80; C 1.34 6.28 4.12; C 1.53 6.63 2.65; C 1.04 8.03 2.34; O 0.88 5.72 1.79; C 8.03 0.99 4.09; C 8.52 0.52 2.73; C 10.05 0.34 2.68; O 8.04 1.38 1.71; C -2.17 5.80 2.72; C -1.83 4.39 2.27; C -0.86 3.71 3.20; O -1.25 4.42 0.89"}}, {"copies": 6, "per_nm²": 6.2, "mean_of_all_copies_eV": {"rev-vdW-DF2": 1.44, "r²SCAN+rVV10": 1.65, "optB88-vdW": 1.24, "RPBE": 3.23}, "in_rev-vdW-DF2": {"copies_by_their_bonds": {"O to 1 Ti": 4, "O to 1 Si and 2 Ti": 2}, "bonds_to_the_slab_Å": {"O–Si": "1.78 to 1.80", "O–Ti": "1.83 to 2.33"}, "to_the_nearest_other_copy_Å": "2.66 to 3.08", "mean_bader_charge_e": -0.67, "work_function_eV": 3.09, "largest_move_of_a_slab_atom_Å": 0.81, "structure_Å": "C -2.06 5.09 2.47; C -0.66 4.54 2.69; C -0.15 4.81 4.11; O 0.21 5.11 1.73; C 6.00 6.59 4.09; C 6.28 7.25 2.73; C 5.67 8.63 2.61; O 5.79 6.47 1.66; C 5.18 3.79 2.59; C 4.08 2.85 2.25; C 2.74 3.45 2.56; O 4.04 2.49 0.81; C 2.68 -0.85 4.36; C 2.57 0.49 3.64; C 1.45 1.31 4.33; O 2.48 0.44 2.21; C 6.49 1.66 4.39; C 7.78 1.44 3.60; C 8.88 2.15 4.38; O 7.77 1.81 2.22; C 2.73 6.63 3.10; C 2.08 7.58 2.14; C 0.75 8.07 2.63; O 1.86 6.98 0.82"}}, {"copies": 7, "per_nm²": 7.2, "mean_of_all_copies_eV": {"rev-vdW-DF2": 2.07, "r²SCAN+rVV10": 2.28, "optB88-vdW": 1.86, "RPBE": 3.96}, "in_rev-vdW-DF2": {"copies_by_their_bonds": {"O to 1 Ti": 4, "O to 1 Si and 2 Ti": 2, "O to 2 Ti": 1}, "bonds_to_the_slab_Å": {"O–Si": "1.80 to 1.89", "O–Ti": "1.85 to 2.22"}, "to_the_nearest_other_copy_Å": "2.66 to 2.96", "mean_bader_charge_e": -0.68, "work_function_eV": 2.88, "largest_move_of_a_slab_atom_Å": 1.41, "structure_Å": "C 0.73 2.09 2.36; C -0.38 1.11 2.58; C -0.02 -0.10 3.39; O -0.99 0.68 1.35; C -2.18 5.23 2.34; C -0.83 4.61 2.60; C -0.23 4.92 3.98; O 0.06 4.95 1.57; C 3.18 7.47 2.66; C 1.93 6.83 2.15; C 0.76 7.67 2.48; O 1.91 6.64 0.69; C 5.22 2.77 2.73; C 3.89 2.79 2.08; C 3.11 4.06 2.16; O 4.03 2.32 0.69; C 4.62 5.47 4.70; C 5.93 5.48 3.90; C 6.93 6.23 4.78; O 5.85 5.89 2.52; C 3.18 -0.87 4.58; C 3.32 0.38 3.71; C 2.73 1.50 4.61; O 2.91 0.17 2.32; C 6.72 1.00 4.86; C 7.99 1.43 4.12; C 8.61 2.56 4.92; O 7.82 1.75 2.73"}}], "denser_layers": "The search stopped once further copies bound over 3.5 eV more weakly than a lone one on PET-MAD. Beyond 6 in the cell further copies bind over 3.5 eV more weakly than a lone one in rev-vdW-DF2, so those rows are forced packings. A real layer may saturate well before that, or take up more by rebuilding the face further.", "lower_structures": ["In rev-vdW-DF2, with 7 in the cell, a start in which one of the slab's atoms left its site ended 0.25 eV a cell lower, so that layer is at best metastable."], "whether_the_methods_agree_on_further_copies": {"margin_eV": 0.05, "on_each_member's_sign": {"agree": 5, "disagree": 0}, "on_each_pair's_order": {"agree": 6, "disagree": 1, "too_close_to_tell": 3}}, "doubts": ["Some of these results are doubtful; see the notes after them."], "notes_on_the_results": {"doubts": ["With 6, 7 in the cell, atoms of the slab move by up to 1.4 Å, which the listed structures don't show. So those energies include a lifting of atoms or a rebuilding of the face, which wasn't searched for itself. They can lie several eV a cell above the lowest, so no further copy's energy is listed between such a row and the next."]}, "run_times": ["a search for a fragment's layers with the learned potential PET-MAD (141 atoms): 4,294 s on 16 vCPUs (Intel Xeon).", "anneals by molecular dynamics, and relaxations with a learned potential, and not DFT, 7 runs (75 to 141 atoms): 92 to 177 s each on one shared H100.", "relaxations with a learned potential, and not DFT, 7 runs (75 to 141 atoms): 1 to 3 s each on one shared H100.", "rev-vdW-DF2 relaxation of a slab in our DFT code, 31 runs (64 to 141 atoms): 52 to 477 s each on 16 vCPUs (AMD EPYC, Intel Xeon).", "rev-vdW-DF2 single point on a slab in our DFT code, with a search for lower electronic states, 9 runs (64 to 141 atoms): 33 to 806 s each on 16 vCPUs (AMD EPYC, Intel Xeon).", "r²SCAN+rVV10 single point on a slab in our DFT code, with a search for lower electronic states, 8 runs (64 to 141 atoms): 89 to 206 s each on 16 vCPUs (AMD EPYC).", "optB88-vdW single point on a slab in our DFT code, with a search for lower electronic states, 8 runs (64 to 141 atoms): 36 to 69 s each on 16 vCPUs (AMD EPYC, Intel Xeon).", "RPBE single point on a slab in our DFT code, with a search for lower electronic states, 8 runs (64 to 141 atoms): 28 to 90 s each on 16 vCPUs (AMD EPYC, Intel Xeon)."]}